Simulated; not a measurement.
{"formula": "Hf4Ir2In5", "space_group": "P2/m", "property": "Mössbauer parameters", "of": {"nucleus": "193Ir"}, "method": {"name": "r²SCAN", "program": "dft", "known_error": "These runs use's own PAW data, which differ from the ground state's."}, "notes": ["Spin–orbit coupling is left out, which can move the gradients at and beside Hf, Ir and In. In our tests it moved some heavy elements' by next to nothing, and Bi's in Bi₂Se₃ by over half."], "structure": {"cell": {"a": 7.584, "b": 3.252, "c": 9.352, "beta": 93.69}, "sites": [["Hf", "2m", 0.2913, 0, 0.5659], ["Hf", "2m", 0.3095, 0, 0.1449], ["Ir", "2n", 0.4172, 0.5, 0.3604], ["In", "1b", 0, 0.5, 0], ["In", "2n", 0.0337, 0.5, 0.3296], ["In", "2n", 0.3439, 0.5, 0.8627]], "relaxed_in": "r²SCAN", "starting_structure": "a calculated one, made by putting other elements into a structure from the Materials Project or the Crystallography Open Database and relaxing it with the learned potential PET-OMat"}, "values": {"sites": {"Ir": {"isomer_shift_mm_per_s": 1.43, "quadrupole_splitting_mm_per_s": 4.97, "Vzz_1e21_V_per_m2": 30.4, "asymmetry": 0.62, "Vzz_axis": "along b"}}}, "ground_state": {"method": "r²SCAN", "program": "dft", "energy_above_hull_meV_per_atom": 29, "magnetic_order": "none"}, "notes_on_the_results": {"notes": ["The parameters are for atoms at rest. Velocities are for the γ ray of 73 keV. The splitting has the sign of eQVzz, for the ground level's tabulated quadrupole moment Q of +751 mb (Stone, IAEA, INDC(NDS)-0833, 2021).", "By Löwdin's projections in the DFT code, Ir's d orbitals hold 7.96 electrons, and dxy + dx²−y² − (dxz + dyz)/2 − dz² is +0.04, with z along the axis of Vzz. These counts move charge from anions to cations, so they compare only between sites with like neighbours, and to about 0.03 electron. A positive imbalance makes Vzz more positive, but uneven p orbitals, which aren't counted, often outweigh it.", "The isomer shift is against Ir metal, from the density at the nucleus by a straight line that is fitted to the measured shifts of 7 sites. So few sites make the known error itself unsure, and five of them are complex ions, which we calculated in salts of our own choice."]}, "run_times": {"this_property": ["r²SCAN single point with electric field gradients (11 atoms, 780 k-points): 34 s on 16 vCPUs (Intel Xeon).", "r²SCAN single point with electric field gradients on a coarser k-mesh as a check (11 atoms, 400 k-points): 67 s on 4 vCPUs (Intel Xeon).", "r²SCAN single point (11 atoms, 400 k-points): 29 s on 16 vCPUs (AMD EPYC).", "Together these used 21 vCPU-minutes."]}}